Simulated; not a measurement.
{"formula": "RbK2OsO4", "space_group": "I-4m2", "property": "band gap", "method": {"name": "HSE06, without phonons or spin–orbit coupling", "program": "dft", "known_error": "In our one test on a magnet of a 4d or 5d metal HSE06's gap was about 2 eV wider than the measured one, and in 44 magnetic insulators of 3d metals it missed by 0.7 eV on average."}, "notes": ["Whether the gap is direct is judged in the zone of the magnetic cell, which is twice as large as the crystal's primitive cell and folds its bands.", "Spin–orbit coupling, which is left out, may change this gap.", "An atomic sphere holds only a third to three quarters of a 4d or 5d ion's spin.", "The remaining notes are on the crystal's structure and ground state.", "The magnetic orders were compared without spin–orbit coupling, which is strong on Os, and can change which is lowest.", "r²SCAN can choose the wrong magnetic order, or give one to a crystal that really has none."], "caution": "Some of these results are doubtful; see the notes after them.", "structure": {"cell": {"a": 6.359, "c": 7.345}, "sites": [["Rb", "2a", 0, 0, 0], ["K", "2b", 0, 0, 0.5], ["K", "2c", 0, 0.5, 0.25], ["Os", "2d", 0, 0.5, 0.75], ["O", "8h", 0.2957, 0.7957, 0.25]], "relaxed_in": "r²SCAN", "starting_structure": "a calculated one from the Alexandria database"}, "values": {"band_gap_eV": 1.76, "gap_type": "direct", "least_direct_gap_eV": 1.76, "band_gap_with_spin_orbit_eV": null, "sizes_of_the_largest_moments_within_atomic_spheres_μB": {"Os": 0.34, "O": 0.22}}, "ground_state": {"method": "r²SCAN", "program": "dft", "energy_above_hull_meV_per_atom": 11, "band_gap_eV": 0.4, "band_gap_with_spin_orbit_eV": 0.42, "magnetic_order": "antiferromagnetic", "kind_of_order_is_decided_in_this_method": false}, "notes_on_the_results": {"notes": ["HSE06 can hold up moments and open a false gap in a compound of a 4d or 5d metal that is really a metal, as many ruthenates and molybdates are.", "HSE06 with spin–orbit coupling isn't set up here for magnets. The change that the coupling makes in r²SCAN would leave a gap of 1.77 eV, but what it does to this partly filled shell there needn't hold in HSE06.", "The remaining notes are on the crystal's structure and ground state.", "The magnetic order is undecided, since the lowest states are too close to rank with confidence.", "The gap depends on the order: in r²SCAN and on the same k-points, another state, with a net moment of 1.0 μB per formula unit, has a gap that is 0.09 eV narrower.", "A distortion to a lower symmetry strains the crystal by up to 0.9% and shifts atoms by up to 0.03 Å, which is averaged out in the structure that is given."]}, "run_times": {"this_property": ["HSE06 single point with band energies (16 atoms, 32 k-points, bands at 1 k-point, spin-polarised): 28 s on 16 vCPUs (AMD EPYC)."]}}